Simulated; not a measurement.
{"formula": "Cr3Si", "space_group": "R-3c", "property": "relaxed structure and ground state", "method": {"name": "r²SCAN0", "program": "dft", "in_general": "The crystal is relaxed with density functional theory in a plane-wave PAW code, using r²SCAN0, a hybrid of r²SCAN with a quarter of exact exchange, with spin. DFT starts from a learned potential's guess (PET-MAD or PET-OMat) where that lies near the starting structure, and from the starting structure too where the guess goes far. A few collinear magnetic orders are tried wherever a moment survives, and the relaxation keeps the starting symmetry unless such an order lowers it. All this is at 0 K, for perfectly ordered crystals, without zero-point energy, spin–orbit coupling, a Hubbard U or long-range dispersion forces. Here r²SCAN relaxes each crystal first and searches its magnetic orders. r²SCAN0 then relaxes it again on a coarser k-mesh, and its energy is corrected to the usual mesh by the change that r²SCAN shows between the two. In HSE06, where we tested it, that leaves an error of about 2 meV per atom in an insulator, and up to 20 in a metal. Where both functionals give a crystal no moments and a gap of over 0.15 eV, and r²SCAN shows that the coarser mesh displaces its structure, that is corrected in the same way.", "caveats": ["In a magnetic alloy or element, r²SCAN0 has several states of the d orbitals, and one of lower symmetry may lie below this one. In our tests in HSE06 one did in four of eight such metals, by 0.04 to 0.21 eV per atom."]}, "notes": ["In a magnetic alloy or element, r²SCAN0 has several states of the d orbitals, and one of lower symmetry may lie below this one. In our tests in HSE06 one did in four of eight such metals, by 0.04 to 0.21 eV per atom.", "r²SCAN0 began from r²SCAN's result, and ran on a coarser k-mesh. Its energy is corrected to the usual mesh by the change that r²SCAN shows between the two, which in a metal leaves it uncertain by 5 to 20 meV per atom."], "structure": {"cell": {"a": 6.971, "c": 8.448}, "sites": [["Cr", "18e", 0.272, 0, 0.25], ["Si", "6b", 0, 0, 0]], "relaxed_in": "r²SCAN0", "starting_structure": "a measured one from the Crystallography Open Database", "before_relaxation": {"space_group": "Pm-3n", "cell": {"a": 4.555}, "sites": [["Cr", "6c", 0.25, 0, 0.5], ["Si", "2a", 0, 0, 0]]}}, "values": {"volume_Å3_per_atom": 14.81, "density_g_per_cm3": 5.16, "formation_energy_eV_per_atom": -0.054, "band_gap_eV": 0.0, "magnetic_order": "antiferromagnetic", "net_spin_moment_μB_per_formula_unit": 0.0, "largest_atomic_spin_moment_μB": 3.44}, "measured": ["Measured at an unlisted temperature, in space group Pm-3n: a = 4.555 Å (Arkiv foer Kemi, Mineralogi och Geologi, A 11, 1, 1933; COD 1010032). Cells that old were often given in kX units, and so may be 0.2% too short. The relaxed volume is 25.4% larger. The relaxed crystal is less symmetric than the measured one: its cell's shape differs by strains of up to 0.7%, and its atoms are displaced by up to 0.14 Å."], "notes_on_the_results": {"notes": ["Relaxed Cr₃Si: space group R-3c, 8 atoms in the primitive cell, 14.81 Å³ per atom, 5.16 g/cm³", "The crystal began in space group Pm-3n with 8 atoms in the primitive cell, and lost some of that symmetry.", "Neighbours: Cr has 8 Cr (2 at 2.47, 2 at 2.91 and 4 at 2.93 Å) and 4 Si (2 at 2.66 and 2 at 2.84 Å). Si has 12 Cr (6 at 2.66 and 6 at 2.84 Å) [distorted icosahedron].", "Formation energy: −0.054 eV per atom, from antiferromagnetic bcc Cr (space group Im-3m) and Si (space group Fd-3m).", "Magnetism: antiferromagnetic, with no net moment. Spins are opposed in all of the Cr–Cr pairs at 2.47 Å and in 2/3 at 2.92 Å. The spins form alternating (001) layers, 1.4 Å apart. The moments within atomic spheres, whose radii are about 0.4 of each atom's shortest bond and so grow with it, are Cr ±3.44 μB. This order is the lowest that a search in r²SCAN found from 17 collinear starts. In r²SCAN itself, the best order with opposed spins lies 8.0 meV per Cr below parallel spins.", "r²SCAN had relaxed the crystal to 11.46 Å³ per atom.", "Band gap (r²SCAN0): none, so it is a metal."]}, "run_times": {"this_calculation": ["r²SCAN single point, 19 runs: from 2 s (8 atoms, 500 k-points, light settings) to 3.4 min (16 atoms, 250 k-points, spin-polarised, light settings) on 4 vCPUs, summing to 15 min.", "r²SCAN single point, 5 runs (16 atoms, spin-polarised, light settings): from 26 s to 97 s (both of those: 6×6×6 k-mesh) on 16 vCPUs, summing to 4.5 min.", "r²SCAN relaxation (8 atoms, 500 k-points, 4 steps): 7 s on 4 vCPUs (AMD EPYC).", "r²SCAN relaxation, 3 runs (8 atoms, 500 k-points, spin-polarised): from 94 s (10 steps) to 98 s (8 steps) on 16 vCPUs, summing to 4.8 min.", "r²SCAN0 single point, 5 runs (8 atoms, 128 k-points): from 31 s to 5.8 min (spin-polarised) on 16 vCPUs, summing to 13 min.", "r²SCAN0 relaxation, 2 runs (8 atoms, spin-polarised): 3.8 min (108 k-points, 5 steps) and 15 min (128 k-points, 8 steps) on 16 vCPUs.", "Together these used 12 vCPU-hours."]}}